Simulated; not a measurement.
{"formula": "Rb4I3Br", "space_group": "Cmmm", "property": "spin–orbit splittings at the band edges", "method": {"name": "r²SCAN with spin–orbit coupling", "program": "dft", "known_error": "In our tests on 11 semiconductors with no atom heavier than tellurium, r²SCAN's split-off energies were typically 5% under the measured ones (in Carrier and Wei, arXiv:cond-mat/0403409), while its gaps are usually too narrow, and its spin splittings have had only one test against measurement (Sakano et al., arXiv:1205.3005)."}, "notes": ["The bands, and so the gap, were made self-consistent with spin–orbit coupling, with no atom moved.", "The crystal has an inversion, which with time reversal keeps every level twofold, so no band's spins are split.", "The remaining notes are on the crystal's structure and ground state.", "The gap of a halide in r²SCAN+rVV10 is typically 25 to 35% too narrow, by our tests.", "With spin–orbit coupling a gap in r²SCAN+rVV10 is usually too narrow, so it needn't be nearer the real one than the gap without."], "caution": "Some of these results are doubtful; see the notes after them.", "structure": {"cell": {"a": 10.177, "b": 14.387, "c": 5.085}, "sites": [["Rb", "4g", 0.2383, 0, 0], ["Rb", "4j", 0, 0.2438, 0.5], ["I", "2c", 0.5, 0, 0.5], ["I", "4e", 0.25, 0.25, 0], ["Br", "2d", 0, 0, 0.5]], "relaxed_in": "r²SCAN+rVV10", "starting_structure": "a calculated one from the Alexandria database"}, "values": {"r²SCAN_gap_without_the_coupling_eV": 4.46, "r²SCAN_gap_with_the_coupling_eV": 4.18, "valence_top_at": "Γ", "conduction_bottom_at": "Γ", "valence_spin_splitting_meV": 0, "valence_spin_splitting_coefficient_α_eV_Å": 0, "conduction_spin_splitting_meV": 0, "conduction_spin_splitting_coefficient_α_eV_Å": 0}, "ground_state": {"method": "r²SCAN+rVV10", "program": "dft", "energy_above_hull_meV_per_atom": 7, "magnetic_order": "none"}, "notes_on_the_results": {"notes": ["Without the coupling, the valence edge at Γ has three levels within 81 meV. With it, the second pair of levels there lies 62 meV lower than the first, and the third 272 meV lower. The closest fit to one threefold level has a split-off energy of 234 meV. That doesn't count as a value, since without the coupling another level lies only 174 meV beyond them, and may be among those pairs.", "Without the coupling, the conduction edge isn't a threefold level that lies clear of the other bands, so it gets no split-off energy."]}, "run_times": {"this_property": ["r²SCAN single point, 2 runs (8 atoms): 10 s (32 k-points) and 19 s (120 k-points) on 4 vCPUs (Intel Xeon).", "r²SCAN single point with band energies, 2 runs (8 atoms, 32 k-points): 12 s (bands at 4 k-points) and 14 s (bands at 33 k-points) on 4 vCPUs (Intel Xeon).", "r²SCAN+SOC single point with band energies (8 atoms, 32 k-points, with a search for the band edges over many further k-points): 14 s on 16 vCPUs (Intel Xeon).", "Together these used 7.4 vCPU-minutes."]}}